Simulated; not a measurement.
{"formula": "Sc6MnZn5", "space_group": "Immm", "property": "Bader charges", "method": {"name": "r²SCAN, with Bader's analysis of the density", "program": "our DFT code", "known_error": "In our tests on over 100 crystals, our DFT code's and VASP's mean charges of an element differed by 0.01 e in the median, and by about 0.3 e at most, in perchlorates, where our DFT code's match a calculation with all the electrons."}, "notes": ["Sites are numbered by element in the order of the structure's list, and are given only where an element's atoms differ by 0.05 e or more.", "A Bader charge is not an oxidation state: in a salt it's usually smaller, and in an alloy it also counts how the atoms share the space.", "Our own script averages the atoms' charges, and gives any maximum of the density on a bond between two like atoms of a non-metal or metalloid to those atoms.", "Electrons between the atoms, as in an electride, count as an atom's unless the density has a maximum there.", "The remaining notes are on the crystal's structure and ground state.", "r²SCAN can give a metal moments that are too large, or that the real one lacks, and can choose the wrong order."], "values": {"mean_charges_e": {"Sc": 1.42, "Mn": -1.19, "Zn": -1.46}, "charges_of_unlike_sites_e": {"Zn1": -1.4, "Zn2": -1.47, "Zn3": -1.49}, "mean_basin_volumes_Å3": {"Sc": 12.5, "Mn": 25.2, "Zn": 24.9}}, "structure": {"cell": {"a": 4.71, "b": 6.712, "c": 14.194}, "sites": [["Sc", "4g", 0, 0.2556, 0], ["Sc", "8l", 0, 0.2475, 0.331], ["Mn", "2b", 0, 0.5, 0.5], ["Zn", "2c", 0.5, 0.5, 0], ["Zn", "4i", 0, 0, 0.1595], ["Zn", "4j", 0.5, 0, 0.3342]], "relaxed_in": "r²SCAN", "starting_structure": "a calculated one from the Alexandria database"}, "ground_state": {"method": "r²SCAN", "program": "our DFT code", "energy_above_hull_meV_per_atom": 28, "magnetic_order": "ferromagnetic"}, "run_times": {"this_property": ["Our DFT code, r²SCAN single point with Bader charges (12 atoms, 576 k-points, spin-polarised): 49 s on 16 vCPUs (AMD EPYC)."]}}